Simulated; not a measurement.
{"formula": "NaC3O3", "space_group": "Fddd", "property": "relaxed structure and formation energy", "method": {"name": "r²SCAN", "program": "dft", "known_error": "On oxides and halides in our tests, it missed measured formation enthalpies by 0.07 eV per atom and volumes by 1% on average. Its competing phases and elements may have used any of our builds. Put on one zero, their energies agreed within 0.13 meV per atom in nine of ten, but about one magnetic run in fifty ended in another state."}, "notes": ["A learned potential took the relaxation's first steps, and DFT finished it. No distortion of lower symmetry was looked for, except any that an order of spins or orbitals brings, so the crystal may be unstable against one.", "The hull is built from a list of measured and predicted phases of these elements, in the same method. Most of those were relaxed by a learned potential and then loosely by DFT, which in a few left the potential's cell as it was.", "A label such as C1 counts that element's sites, in the structure's order.", "The formation energy is relative to bcc Na, graphite and O₂ molecules.", "Our list of phases has no other structure of this formula, so none was compared."], "structure": {"origin_choice": 2, "cell": {"a": 7.901, "b": 11.34, "c": 14.253}, "sites": [["Na", "16f", 0.125, 0.2713, 0.125], ["C", "16g", 0.125, 0.125, 0.5216], ["C", "32h", 0.0354, 0.368, 0.9264], ["O", "16g", 0.125, 0.125, 0.4343], ["O", "32h", 0.0781, 0.3568, 0.2814]], "relaxed_in": "r²SCAN", "before_relaxation": {"source": "a measured one from the Crystallography Open Database", "space_group": "Fddd", "origin_choice": 2, "cell": {"a": 7.925, "b": 11.483, "c": 14.321}, "sites": [["Na", "16f", 0.125, 0.2737, 0.125], ["C", "16g", 0.125, 0.125, 0.5226], ["C", "32h", 0.0343, 0.37, 0.9255], ["O", "16g", 0.125, 0.125, 0.4353], ["O", "32h", 0.0787, 0.3564, 0.2821]]}}, "values": {"formation_energy_eV_per_atom": -0.984, "energy_above_hull_meV_per_atom": 268, "cohesive_energy_eV_per_atom": 5.62, "band_gap_eV": 1.02, "gap_is_direct": false, "least_direct_gap_eV": 1.2, "density_g_per_cm3": 2.23, "volume_Å3_per_atom": 11.4, "magnetic_order": "none", "dimensions_of_bonding": 3, "is_polar": false, "nearest_neighbours_Å": {"C–O": 1.24, "Na–O": 2.45}, "neighbours": {"Na": "8 O at 2.45 to 2.80 Å", "C1": "1 O at 1.24 Å and 2 C at 1.47 Å", "C2": "1 O at 1.24 Å and 2 C at 1.47 Å", "O1": "1 C at 1.24 Å and 2 Na at 2.45 Å", "O2": "1 C at 1.24 Å and 3 Na (1 at 2.46, 1 at 2.54 and 1 at 2.80 Å)"}, "shortest_distances_of_other_pairs_Å": {"Na–C": 3.11, "Na–Na": 3.32}, "lowest_mixture_of_other_formulas": [{"formula": "Na2C2O5", "space_group": "P-1", "share_of_atoms": 0.643, "formation_energy_eV_per_atom": -1.72, "structure_is_from": "our own calculations"}, {"formula": "C", "share_of_atoms": 0.25}, {"formula": "CO2", "space_group": "Pa-3", "share_of_atoms": 0.107, "formation_energy_eV_per_atom": -1.365, "structure_is_from": "the Materials Project"}], "energy_above_that_mixture_meV_per_atom": 268}, "measured": ["Measured at 298 K: a = 7.925 Å, b = 11.483 Å and c = 14.321 Å (Dinnebier et al., Acta Crystallographica E, 2005; COD 2206926). The relaxed volume is 2.0% smaller. In the measured cell, the relaxed fractional coordinates put every atom within 0.03 Å of its measured place.", "Measured: volume 11.64 Å³/atom (298 K, diffraction)."], "notes_on_the_results": {"notes": ["Through its 8 O, Na shares a face with 1 Na, edges with 2 Na, and corners with 6 Na. That count leaves out C.", "The relaxed crystal is itself among the listed phases, one from the Materials Project, and the Materials Project or the COD lists a sample in its space group.", "No moments survive from a start with parallel spins.", "The band gap is indirect, from a point near k = (0.44, 0, 0) to a point near k = (0, 0.76, 0). The least direct gap lies at a point near k = (0.5, 0, 0). Here k is in the reciprocal axes of the conventional cell.", "At its size, the gap in r²SCAN is typically 20 to 40% too narrow, by our tests, and can be under half the real one."]}, "run_times": {"relaxation_and_ground_state": ["The learned potential PET-MAD, first guess at the structure, which DFT may not use (28 atoms): 15 s on 4 vCPUs (AMD EPYC).", "r²SCAN single point (28 atoms, 32 k-points, spin-polarised): 20 s on 4 vCPUs (AMD EPYC).", "r²SCAN single point (28 atoms, 128 k-points): 7 s on 16 vCPUs (AMD EPYC).", "r²SCAN relaxation (28 atoms, 75 k-points, 7 steps): 7 s on 16 vCPUs (AMD EPYC).", "r²SCAN single point with band energies (28 atoms, 32 k-points, bands at 66 k-points): 10 s on 16 vCPUs (AMD EPYC).", "r²SCAN single point with band energies (28 atoms, 32 k-points, bands at 17 k-points): 18 s on 4 vCPUs (AMD EPYC).", "Together these used 9.9 vCPU-minutes."]}}